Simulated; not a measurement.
{"formula": "Ag4BeF6", "space_group": "Cc", "property": "band gap", "method": {"name": "HSE06, without phonons or spin–orbit coupling, but for the values that name the coupling", "program": "dft", "known_error": "In our tests on 80 compounds of Cu or Ag, HSE06 missed the measured gap by 0.35 eV on average, and was usually too narrow."}, "values": {"band_gap_eV": 2.34, "gap_type": "direct", "valence_top_at": "Γ", "conduction_bottom_at": "Γ", "least_direct_gap_eV": 2.34, "band_gap_with_spin_orbit_eV": 2.29}, "structure": {"cell": {"a": 8.758, "b": 6.757, "c": 10.6, "beta": 107.5}, "sites": [["Ag", "4a", 0, 0.1125, 0], ["Ag", "4a", 0.074, 0.3053, 0.2645], ["Ag", "4a", 0.26, 0.3374, 0.6277], ["Ag", "4a", 0.3098, 0.1296, 0.8812], ["Be", "4a", 0.423, 0.2286, 0.1863], ["F", "4a", 0.0389, 0.0931, 0.6966], ["F", "4a", 0.1723, 0.1409, 0.455], ["F", "4a", 0.2513, 0.2905, 0.1056], ["F", "4a", 0.2898, 0.4565, 0.8376], ["F", "4a", 0.432, 0.1525, 0.3256], ["F", "4a", 0.4775, 0.056, 0.111]], "relaxed_in": "r²SCAN", "starting_structure": "a calculated one from the Alexandria database"}, "ground_state": {"method": "r²SCAN", "program": "dft", "energy_above_hull_meV_per_atom": 16, "band_gap_eV": 1.07, "magnetic_order": "none"}, "notes_on_the_results": {"notes": ["The gap with spin–orbit coupling is HSE06's, less the 0.05 eV that the coupling takes from the gap in r²SCAN on this structure."]}, "run_times": {"this_property": ["HSE06 single point with band energies (22 atoms, 48 k-points, bands at 3 k-points): 83 s on 16 vCPUs (Intel Xeon).", "r²SCAN+SOC single point with band energies (22 atoms, 36 k-points, with a search for the band edges over many further k-points): 2.0 min on 16 vCPUs (Intel Xeon).", "Together these used 54 vCPU-minutes.", "Of these, the runs added for a study of the band edges with spin–orbit coupling (methods run: r²SCAN+SOC) used 32 vCPU-minutes.", "A calculation may also rest on runs that weren't added for it."]}}